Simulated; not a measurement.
{"formula": "Na3HoI6", "space_group": "C2", "property": "electric field gradients and quadrupole couplings", "method": {"name": "r²SCAN+rVV10", "program": "our DFT code", "known_error": "In our tests on 74 crystals, 83 quadrupole couplings of various elements lay typically 10% from the measured ones, and within 25% four times in five, though small ones can be far off."}, "notes": ["The gradients are for atoms at rest. Vzz is the tensor's principal value of largest size. A coupling is the size of eQVzz/h, for the isotope's tabulated quadrupole moment Q (Stone, IAEA, INDC(NDS)-0833, 2021). A site's number counts its element's sites in the structure's order.", "Spin–orbit coupling is left out, which can move the gradients at and beside I. In our tests it moved some heavy elements' by next to nothing, and Bi's in Bi₂Se₃ by over half.", "Any hyperfine field from the 4f moments of Ho is left out.", "The remaining notes are on the crystal's structure and ground state.", "Ho is calculated as trivalent, with its 4f electrons held in the core, so their moment and levels are left out. Its PAW file is pslibrary's, regenerated with an added f projector that was set by agreement with VASP.", "The gap in r²SCAN+rVV10 is usually too narrow, but the 4f levels that are left out, above all Pr's and Tb's, can really lie inside a wide gap, and make the real one narrower still.", "With spin–orbit coupling a gap in r²SCAN+rVV10 is usually too narrow, so it needn't be nearer the real one than the gap without.", "The ground state's values with spin–orbit coupling are our DFT code's without it, plus the changes that VASP finds in r²SCAN, since our DFT code can't add it with our PAW files that hold 4f electrons in the core."], "caution": "Some of these results are doubtful; see the notes after them.", "structure": {"cell": {"a": 7.739, "b": 13.327, "c": 7.681, "beta": 110.08}, "sites": [["Na", "2a", 0, 0, 0], ["Na", "2a", 0, 0.3352, 0], ["Na", "2b", 0, 0.4965, 0.5], ["Ho", "2a", 0, 0.6681, 0], ["I", "4c", 0.2429, 0.5094, 0.2466], ["I", "4c", 0.2359, 0.6678, 0.7584], ["I", "4c", 0.2425, 0.8264, 0.2462]], "relaxed_in": "r²SCAN+rVV10", "starting_structure": "a calculated one, made by putting other elements into a structure from the Materials Project or the Crystallography Open Database and relaxing it with the learned potential PET-OMat"}, "values": {"sites": {"Na1": {"Vzz_1e21_V_per_m2": 0.2, "asymmetry": 0.34, "isotope": "23Na", "quadrupole_coupling_size_MHz": 0.507, "highest_NQR_line_MHz": 0.258}, "Na2": {"Vzz_1e21_V_per_m2": 0.046, "asymmetry": 0.41, "isotope": "23Na", "quadrupole_coupling_size_MHz": 0.116, "highest_NQR_line_MHz": 0.06}, "Na3": {"Vzz_1e21_V_per_m2": -0.2, "asymmetry": 0.37, "isotope": "23Na", "quadrupole_coupling_size_MHz": 0.507, "highest_NQR_line_MHz": 0.259}, "Ho": {"Vzz_1e21_V_per_m2": null}, "I1": {"Vzz_1e21_V_per_m2": 9.61, "asymmetry": 0.9, "Vzz_axis": "towards a neighbouring Ho", "isotope": "127I", "quadrupole_coupling_size_MHz": 160, "highest_NQR_line_MHz": 43.0}, "I2": {"Vzz_1e21_V_per_m2": 9.19, "asymmetry": 0.93, "Vzz_axis": "towards a neighbouring Ho", "isotope": "127I", "quadrupole_coupling_size_MHz": 153, "highest_NQR_line_MHz": 40.9}, "I3": {"Vzz_1e21_V_per_m2": 16.3, "asymmetry": 0.03, "Vzz_axis": "along its bonds to Ho and Na", "isotope": "127I", "quadrupole_coupling_size_MHz": 272, "highest_NQR_line_MHz": 81.5}}}, "ground_state": {"method": "r²SCAN+rVV10", "program": "our DFT code", "energy_above_hull_meV_per_atom": 10, "magnetic_order_without_4f_moments": "none"}, "notes_on_the_results": {"notes": ["In 10²¹ V/m², Vzz comes out as −1.79 (asymmetry 0.68) at Ho. That isn't given as a value, since the 4f electrons are frozen as a round shell, which leaves out their own gradient.", "By Löwdin's projections, I1's p orbital along the axis of Vzz holds 1.77 electrons, and the two across it 1.87 each on average; I2's p orbital along the axis of Vzz holds 1.77 electrons, and the two across it 1.87 each on average; I3's p orbital along the axis of Vzz holds 1.76 electrons, and the two across it 1.88 each on average. These counts move charge from anions to cations, so they compare only between sites with like neighbours, and to about 0.03 electron. In our tests an imbalance of under 0.2 electron followed the gradient poorly.", "Where the asymmetry is near 1, Vzz's sign and axis say little.", "The remaining notes are on the crystal's structure and ground state.", "Learned potentials relaxed some other structures of this formula and put them higher, and DFT didn't calculate them, so one may still be lower.", "The ground state's band edges weren't searched for again with spin–orbit coupling, so its gap with that may be too wide."]}, "run_times": {"this_property": ["Our DFT code, r²SCAN+rVV10 single point with electric field gradients (10 atoms, 5×5×5 k-mesh): 59 s on 16 vCPUs (Intel Xeon).", "Our DFT code, r²SCAN+rVV10 single point (10 atoms, 5×5×5 k-mesh): 12 s on 16 vCPUs (AMD EPYC).", "Together these used 19 vCPU-minutes."]}}